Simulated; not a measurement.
{"formula": "PtZnSn", "space_group": "F-43m", "property": "Mössbauer parameters", "of": {"nucleus": "119Sn"}, "method": {"name": "r²SCAN", "program": "dft", "known_error": "In our tests its isomer shifts missed 27 measured ones by 0.12 mm/s on average, and its splittings were typically a quarter off, and too large for tin(II)."}, "notes": ["The parameters are for atoms at rest. Velocities are for the γ ray of 23.87 keV.", "The isomer shift is against CaSnO₃ or SnO₂, from the density at the nucleus by a straight line that is fitted to the measured shifts of 27 sites. How well it ranks similar crystals hasn't been tested.", "The values leave out spin–orbit coupling."], "values": {"sites": {"Sn": {"isomer_shift_mm_per_s": 1.69, "quadrupole_splitting_mm_per_s": 0}}}, "structure": {"cell": {"a": 6.164}, "sites": [["Pt", "4a", 0, 0, 0], ["Zn", "4c", 0.25, 0.25, 0.25], ["Sn", "4d", 0.75, 0.75, 0.75]], "relaxed_in": "r²SCAN", "starting_structure": "a calculated one from the Open Quantum Materials Database"}, "ground_state": {"method": "r²SCAN", "program": "dft", "energy_above_hull_meV_per_atom": 8, "magnetic_order": "none"}, "notes_on_the_results": {"notes": ["By Löwdin's projections, Sn's valence shell holds 1.58 s and 3.01 p electrons. These counts move charge from anions to cations, so they compare only between sites with like neighbours, and to about 0.03 electron. In a few test crystals an s electron was worth about +3.6 mm/s of shift, and a p electron −0.4."]}, "run_times": {"this_property": ["r²SCAN single point with electric field gradients, 2 runs (3 atoms): 13 s (19×19×19 k-mesh) and 28 s (26×26×26 k-mesh) on 4 vCPUs (AMD EPYC).", "r²SCAN single point (3 atoms, 15×15×15 k-mesh): 10 s on 4 vCPUs (AMD EPYC).", "Together these used 3.4 vCPU-minutes."]}}